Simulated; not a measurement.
{"formula": "In2O3", "space_group": "Ia-3", "property": "the electronic and static permittivities, Born charges and optical vibrations at Γ", "method": {"name": "the dielectric response, starting from the crystal as relaxed in r²SCAN+D3", "program": "our DFT code", "run_in": "r²SCAN+D3", "as_run": ["Our DFT code calculated the response to a field and the vibrations at Γ by perturbation theory in r²SCAN+D3, for the relaxed crystal. The k-mesh may be coarse for the vibrations. It wasn't refined further, since a small error in their forces would change the static permittivity by under 4%."], "by_quantity": ["birefringence: r²SCAN+D3, of the electrons alone, at long wavelengths; in size", "refractive index: r²SCAN+D3, of the electrons alone, at long wavelengths"], "in_general": "Perturbation theory gives the electronic permittivity and, except in most magnets, the Born charges. Where it can't take the ground state's functional, another stands in. Harmonic vibrations give the ions' part. Against measurements, r²SCAN's electronic permittivity was typically 5% off (HSE06's 2%), at worst 31% high or 66% low, and the top frequency 3%. Across 120 crystals, r²SCAN's static permittivity was typically 4% off below 20, and 21% above. Our DFT code gives the electrons' response and force constants. A repeat uses VASP. Our own scripts take slopes where runs give only forces or Berry phases, impose symmetry and sum rules, find the modes, and apply Gonze and Lee's formulas."}, "caution": "Some of these results are doubtful; see the notes after them.", "values": {"electronic_permittivity": 4.3, "static_permittivity": 10.4, "refractive_index": 2.073, "birefringence": 0, "lowest_optical_vibration_at_Γ_in_cm⁻¹": 98, "highest_vibration_at_Γ_without_the_longitudinal_shift_in_cm⁻¹": 627, "highest_vibration_at_Γ_with_the_longitudinal_shift_in_cm⁻¹": 627}, "structure": {"cell": {"a": 10.132}, "sites": [["In", "8a", 0, 0, 0], ["In", "24d", 0.2839, 0, 0.25], ["O", "48e", 0.0954, 0.1404, 0.6319]], "relaxed_in": "r²SCAN+D3", "starting_structure": "a measured one from the Crystallography Open Database"}, "notes_on_the_results": {"notes": ["Our DFT code calculated the response to a field and the vibrations at Γ by perturbation theory in r²SCAN+D3, for the relaxed crystal. The k-mesh may be coarse for the vibrations. It wasn't refined further, since a small error in their forces would change the static permittivity by under 4%.", "Electronic permittivity ε∞, with the ions held: 4.30. Well below the gap and above the vibrations, the mean gives a refractive index of 2.073.", "Born charges in e, as means over directions: In1 +3.25 (principal values +2.63, +3.56 and +3.56), In2 +3.26 (principal values +3.01, +3.20 and +3.57), O −2.17 (principal values −2.49, −2.03 and −1.99).", "Static permittivity, with the ions free and the cell held: 10.4. Of the 6.07 that the ions add to the mean, 2.43 comes from the vibration at 364 cm⁻¹ (kinetic energy 90% O and 10% In), 1.48 from that at 328 cm⁻¹ (87% O and 13% In) and 1.19 from that at 409 cm⁻¹ (92% O). The lowest vibration that adds 0.1 or more is at 217 cm⁻¹ (92% In), and adds 0.16. The polar vibrations' mean frequency, weighted by what each adds and taken over inverse squares, is 353 cm⁻¹. That leaves out those under 217 cm⁻¹, which together add only 0.07.", "Optical vibrations at Γ, without the longitudinal shift, run from 98 to 627 cm⁻¹, and number 117. The lowest one's kinetic energy is 95% In, and the highest one's 97% O. With the field that a long polar wave brings, the polar vibrations reach 622 cm⁻¹ at most, so the highest frequency is still the 627 of one that isn't polar."]}, "run_times": {"this_calculation": ["Our DFT code, r²SCAN+D3 DFPT Γ-point phonons, permittivity and Born charges with their ground state (40 atoms, 3×3×3 k-mesh, 6×6×6 k-mesh for the field's response in a reduced basis): 8.9 min on 16 vCPUs (AMD EPYC)."]}}